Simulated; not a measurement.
{"property": "hyperfine couplings of a paramagnetic defect, as ESR and ENDOR would see them", "host": "silicon", "formula": "Si", "defect": "an interstitial H next to an interstitial O", "symbol": "H_i–O_i", "charge": 0, "spin_S": "1/2", "method": "Every coupling is calculated by DFT, and not measured, in the plane-wave PAW program VASP 6.6.1 (a patched build), with the tensors as in Szász, Hornos, Marsman and Gali (Phys. Rev. B 88, 075202). Each is under its method's name: the screened hybrid HSE06; DD-PBE0, an unscreened hybrid with a share of 1/ε∞ = 0.089 of exact exchange (with ε∞ from HSE06 in our DFT code); the meta-GGA r²SCAN; or the GGA PBEsol. With less exact exchange a trapped carrier tends to spread further. The cell has 216 sites, on r²SCAN's lattice from our DFT code, with the Γ point alone, a cutoff of 400 eV and the PAW files H, O and Si_GW. The starting structure and the spin came from an earlier search over sites, shapes and spins, in r²SCAN and HSE06 in our DFT code. HSE06 relaxed it at that spin, aiming at forces under 0.05 eV/Å. Each method was then made self-consistent at that one structure and spin, from HSE06's orbitals. To show the one k-point's error, which is probably smaller in the hybrids, PBEsol was also run on a 2×2×2 Monkhorst–Pack mesh. The contact term includes VASP's perturbative term for the core's polarisation at O, which VASP finds with a GGA's potential in every method. It leaves out the frozen core's polarisation at Si. The calculation is scalar-relativistic, with no spin–orbit coupling, and so has no g shift and no orbital term. It has no vibrations either. Nuclear spins, moments and abundances are from EasySpin's table, after Stone (IAEA INDC(NDS)-0658 and 0650).", "lab_check": "For nuclei other than transition-metal guests' own, the method passed its check against 73 measured couplings of 45 centres: HSE06's median error in a coupling's size was 7%, with 65 within 30%. DD-PBE0's was 7%, r²SCAN's 10% and PBEsol's 19%. HSE06's median error in 16 measured quadrupole couplings' sizes was 8%, and 58 of 71 centres had the point group of their source's model. Signs weren't checked, and many of the measured values were read from abstracts or from others' tables. Another 8 measured centres have no finished calculation.", "known_error": "In tests in HSE06 on a few centres, the largest coupling of the atom with the most spin changed by up to 7% in a cell twice as large (5 centres, in SiC, AlN, Si₃N₄ and HfO₂), by up to 3% with a higher cutoff and finer grids (9 centres), and by under 1% when relaxed further (10). In the first two of those tests, weaker couplings changed by up to 11% and 6%. All of those were at the Γ point. For five more centres in smaller cells of InGaZnO₄, In₂O₃ and ZnO, three of them at a mean-value point, the higher cutoff and finer grids changed none by over 4%. In narrower gaps the spin reaches further, and the errors are larger: for Se⁺ in Si, in PBEsol, 512 sites on a mesh changed the nearest Si's coupling by about 20%, and a weaker one by over a factor of two. Each PAW file was tested on a few small radicals or free ions, against all-electron X2C in PySCF in the same functional, with the coupling's operator by our own code. Each isotope below has VASP's error in a for the worst test with s-like spin, and for the worst with pure p or d spin, whose a comes from polarisation alone, where there was such a test. Those errors are percentages of the all-electron HSE06 value, and a positive one lies on the side away from zero. With p or d spin, much of r²SCAN's and PBEsol's difference from HSE06 in a is this error in the core's treatment, so b and the atoms' spins compare the functionals more fairly. The field gradients weren't tested in that way. Quadrupole couplings of B, Zn, Ga, Ge and In may be somewhat off. Searching 61 defects again, with three times the random moves, found a lower state at 7 of their 183 stable charges (4%).", "definitions": "Couplings are for H = S·A·I, with the state's whole spin S, and include the sign of the isotope's magnetic moment. The isotropic part a is the contact term. The axial part b is half of the dipolar principal value of largest size, so an axial tensor has a + 2b along its axis and a − b across it. At g = 2, 28.0 MHz splits a line by 1 mT. Vzz is the electric field gradient's principal value of largest size, and η is |Vxx − Vyy|/|Vzz|. In the methods other than HSE06, b and Vzz are from the principal values whose axes lie nearest to HSE06's. An atom's spin is the net spin, in electrons, of all the space that is nearer to it than to any other atom, so a vacancy's is shared among its neighbours. The parts by angular momentum are those within its PAW sphere, which misses much of a diffuse orbital and can take in some of a neighbour's. Places are in Å from the defect's middle. They and the axes are in the Cartesian frame of the primitive cell below. A small v is a vacancy.", "notes": ["In the search this charge was never the lowest, at any Fermi level in the gap, so it would be seen only out of equilibrium, as after light or irradiation.", "In HSE06 16% of the net spin lies on the half of the cell's atoms that are furthest from the defect and from its main spins, so its couplings probably depend on the cell's size.", "In PBEsol on the mesh a level is partly filled, or a filled one lies above an empty one, so there the state isn't a gapped ground state at this spin."], "structure_in_HSE06": {"in_words": "One O lies between the sites, with 2 Si at 1.62 to 1.65 Å. One H lies between the sites, with 2 Si at 1.56 to 1.72 Å. Those two atoms are 2.39 Å apart.", "atoms_as_element_x_y_z_spin": ["O 0.76 -0.78 -0.49 0.01", "H -0.76 0.78 0.49 0.06", "Si 0.27 -0.28 0.98 0.08", "Si 1.85 -1.86 -1.10 0.01", "Si -1.31 1.29 -1.06 0.20", "Si -2.52 2.50 0.51 0.01", "Si 1.81 1.07 2.04 0.01", "Si -1.08 -1.81 2.03 0.01", "Si 0.37 -3.19 -2.31 0.00", "Si 3.18 -0.39 -2.31 0.00", "Si -1.02 3.72 1.87 0.01", "Si -3.75 1.01 1.87 0.01"]}, "spin_on_all_atoms_by_element": {"HSE06": {"H": 0.06, "O": 0.01, "Si": 0.92}, "DD-PBE0": {"H": 0.06, "O": 0.01, "Si": 0.93}, "r²SCAN": {"H": 0.06, "O": 0.01, "Si": 0.93}, "PBEsol": {"H": 0.05, "O": 0.01, "Si": 0.94}, "PBEsol on the mesh": {"H": 0.05, "O": 0.01, "Si": 0.94}}, "isotopes": {"¹H": {"I": "1/2", "γ/2π_MHz/T": 42.577, "natural_abundance_percent": 99.9885, "tests_on_radicals": {"with s-like spin": {"all_electron_a_in_HSE06_MHz": 1440, "VASP's_error_percent": {"HSE06": 0, "r²SCAN": 1, "PBEsol": 0}}}}, "¹⁷O": {"I": "5/2", "γ/2π_MHz/T": -5.774, "Q_barn": -0.0256, "natural_abundance_percent": 0.038, "tests_on_radicals": {"with s-like spin": {"all_electron_a_in_HSE06_MHz": -275, "VASP's_error_percent": {"HSE06": 3, "r²SCAN": 15, "PBEsol": 6}}, "with pure p spin": {"all_electron_a_in_HSE06_MHz": -58.8, "VASP's_error_percent": {"HSE06": 5, "r²SCAN": 69, "PBEsol": 19}}, "VASP's_error_in_b_in_HSE06_percent": 2}}, "²⁹Si": {"I": "1/2", "γ/2π_MHz/T": -8.465, "natural_abundance_percent": 4.6832, "tests_on_radicals": {"with s-like spin": {"all_electron_a_in_HSE06_MHz": -416, "VASP's_error_percent": {"HSE06": 1, "r²SCAN": -5, "PBEsol": 2}}, "with pure p spin": {"all_electron_a_in_HSE06_MHz": -145, "VASP's_error_percent": {"HSE06": 3, "r²SCAN": -15, "PBEsol": 8}}, "VASP's_error_in_b_in_HSE06_percent": -1}}}, "about_the_shells": "No symmetry was imposed on the runs. The approximate point group has those of the crystal's operations that keep the nearby atoms within 0.07 Å (0.2 Å in a flexible network, if its bonds match), and the main spins and their couplings within 15%, in HSE06 or on a mesh if one was run. Spins and tensors are averaged over it, since the supercell and its k-point often have less symmetry than the defect. Where they split like nuclei by more than that, the group found is too low. A shell is the nuclei of one element that lie about as far from the defect's middle and whose principal values match within about 5% of the largest, by symmetry or by chance. Its values are their mean, and its place, neighbours and axis are those of one of them. Only the defect's own atoms, those with the most spin and the most strongly coupled are given, and none that lies nearly as close to the defect's image in the next cell. The values are for one frozen structure, whose spin can be gathered on fewer atoms than ESR finds. A real centre that hops or tunnels between like distortions shows their average, and one on another of the host's sites may differ.", "approximate_point_group": "Cs", "shells": [{"nucleus": "¹H", "count": 1, "role": "the defect's own", "place_Å": "-0.76 0.78 0.49", "from_the_nearest_atom_with_the_most_spin_Å": 1.72, "neighbours": "2 Si at 1.56 to 1.72 Å", "spin_on_each_atom": {"HSE06": 0.063, "DD-PBE0": 0.056, "r²SCAN": 0.059, "PBEsol": 0.048, "PBEsol on the mesh": 0.05}, "spin_in_its_sphere_in_HSE06": {"s": -0.007, "p": 0.005}, "isotropic_a_MHz": {"HSE06": -27.2, "r²SCAN": -31.7, "PBEsol": -9.63, "PBEsol on the mesh": -8.57}, "axial_b_MHz": {"HSE06": 8.54, "DD-PBE0": 7.38, "r²SCAN": 8.72, "PBEsol": 5.78, "PBEsol on the mesh": 5.87}, "principal_values_in_HSE06_MHz": [-36.1, -35.3, -10.1], "axis_of_b_in_HSE06": "0.37 -0.37 0.85"}, {"nucleus": "¹⁷O", "count": 1, "role": "the defect's own", "place_Å": "0.76 -0.78 -0.49", "from_the_nearest_atom_with_the_most_spin_Å": 2.99, "neighbours": "2 Si at 1.62 to 1.65 Å", "spin_on_each_atom": {"HSE06": 0.014, "DD-PBE0": 0.013, "r²SCAN": 0.013, "PBEsol": 0.011, "PBEsol on the mesh": 0.012}, "spin_in_its_sphere_in_HSE06": {"s": 0.001, "p": -0.002}, "isotropic_a_MHz": {"PBEsol": -6.73, "PBEsol on the mesh": -9.64}, "core's_part_of_a_in_HSE06_MHz": -0.53, "axial_b_MHz": {"HSE06": -0.1, "DD-PBE0": -0.1, "r²SCAN": -0.13, "PBEsol": -0.09, "PBEsol on the mesh": -0.09}, "principal_values_in_HSE06_MHz": [-9.16, -8.94, -8.75], "quadrupole_coupling_eQVzz/h_MHz": {"HSE06": -4.66, "DD-PBE0": -4.52, "r²SCAN": -4.4, "PBEsol": -4.32, "PBEsol on the mesh": -4.36}, "η_in_HSE06": 0.6}, {"nucleus": "²⁹Si", "count": 1, "role": "the one with the most spin in HSE06", "place_Å": "-1.32 1.29 -1.06", "neighbours": "1 H at 1.72 Å and 3 Si at 2.32 Å", "spin_on_each_atom": {"HSE06": 0.2, "DD-PBE0": 0.176, "r²SCAN": 0.198, "PBEsol": 0.141, "PBEsol on the mesh": 0.141}, "spin_in_its_sphere_in_HSE06": {"s": 0.01, "p": 0.081}, "isotropic_a_MHz": {"HSE06": -74.1, "DD-PBE0": -57.4, "r²SCAN": -87.6, "PBEsol": -45.4, "PBEsol on the mesh": -48.3}, "axial_b_MHz": {"HSE06": -25.8, "DD-PBE0": -23.2, "r²SCAN": -26.4, "PBEsol": -18.6, "PBEsol on the mesh": -18.8}, "principal_values_in_HSE06_MHz": [-126, -48.6, -48.1], "axis_of_b_in_HSE06": "0.52 -0.52 0.67"}, {"nucleus": "²⁹Si", "count": 1, "place_Å": "0.27 -0.28 0.98", "from_the_nearest_atom_with_the_most_spin_Å": 3.02, "neighbours": "1 H at 1.56 Å, 1 O at 1.62 Å and 2 Si at 2.30 Å", "spin_on_each_atom": {"HSE06": 0.08, "DD-PBE0": 0.072, "r²SCAN": 0.078, "PBEsol": 0.059, "PBEsol on the mesh": 0.061}, "spin_in_its_sphere_in_HSE06": {"s": 0.01, "p": 0.036, "d": 0.001}, "isotropic_a_MHz": {"HSE06": -89.8, "DD-PBE0": -79.3, "r²SCAN": -94.3, "PBEsol": -71.1, "PBEsol on the mesh": -60.0}, "axial_b_MHz": {"HSE06": -12.4, "DD-PBE0": -11.0, "r²SCAN": -12.2, "PBEsol": -8.66, "PBEsol on the mesh": -9.15}, "principal_values_in_HSE06_MHz": [-115, -77.5, -77.3], "axis_of_b_in_HSE06": "0.71 -0.71 0.01"}, {"nucleus": "²⁹Si", "count": 2, "place_Å": "0.34 5.09 -4.94", "from_the_nearest_atom_with_the_most_spin_Å": 5.68, "neighbours": "4 Si at 2.35 to 2.36 Å", "spin_on_each_atom": {"HSE06": 0.017, "DD-PBE0": 0.017, "r²SCAN": 0.018, "PBEsol": 0.015, "PBEsol on the mesh": 0.015}, "spin_in_its_sphere_in_HSE06": {"s": 0.004, "p": 0.004}, "isotropic_a_MHz": {"HSE06": -35.8, "DD-PBE0": -33.9, "r²SCAN": -34.2, "PBEsol": -32.0, "PBEsol on the mesh": -28.9}, "axial_b_MHz": {"HSE06": -1.36, "DD-PBE0": -1.25, "r²SCAN": -1.4, "PBEsol": -1.07, "PBEsol on the mesh": -1.08}, "principal_values_in_HSE06_MHz": [-38.5, -34.8, -34.2], "axis_of_b_in_HSE06": "0.75 0.44 -0.49"}, {"nucleus": "²⁹Si", "count": 2, "place_Å": "-1.01 3.72 -3.57", "from_the_nearest_atom_with_the_most_spin_Å": 3.51, "neighbours": "4 Si at 2.35 to 2.36 Å", "spin_on_each_atom": {"HSE06": 0.021, "DD-PBE0": 0.02, "r²SCAN": 0.019, "PBEsol": 0.019, "PBEsol on the mesh": 0.018}, "spin_in_its_sphere_in_HSE06": {"s": 0.003, "d": 0.002}, "isotropic_a_MHz": {"HSE06": -24.5, "DD-PBE0": -22.1, "r²SCAN": -23.5, "PBEsol": -18.5, "PBEsol on the mesh": -16.0}, "axial_b_MHz": {"HSE06": 1.07, "DD-PBE0": 0.83, "r²SCAN": 1.15, "PBEsol": 0.52, "PBEsol on the mesh": 0.43}, "principal_values_in_HSE06_MHz": [-26.6, -24.6, -22.4]}, {"nucleus": "²⁹Si", "count": 1, "place_Å": "-5.16 5.14 0.52", "from_the_nearest_atom_with_the_most_spin_Å": 5.67, "neighbours": "4 Si at 2.34 to 2.36 Å", "spin_on_each_atom": {"HSE06": 0.006, "DD-PBE0": 0.006, "r²SCAN": 0.007, "PBEsol": 0.005, "PBEsol on the mesh": 0.006}, "spin_in_its_sphere_in_HSE06": {"s": 0.003, "p": 0.001}, "isotropic_a_MHz": {"HSE06": -23.4, "DD-PBE0": -23.5, "r²SCAN": -22.5, "PBEsol": -24.4, "PBEsol on the mesh": -19.3}, "axial_b_MHz": {"HSE06": -0.46, "DD-PBE0": -0.4, "r²SCAN": -0.46, "PBEsol": -0.29, "PBEsol on the mesh": -0.36}, "principal_values_in_HSE06_MHz": [-24.3, -23.0, -22.9], "axis_of_b_in_HSE06": "-0.55 0.55 0.62"}, {"nucleus": "²⁹Si", "count": 1, "place_Å": "1.85 -1.86 -1.10", "from_the_nearest_atom_with_the_most_spin_Å": 4.47, "neighbours": "1 O at 1.65 Å and 3 Si at 2.33 to 2.35 Å", "spin_on_each_atom": {"HSE06": 0.01, "DD-PBE0": 0.01, "r²SCAN": 0.01, "PBEsol": 0.011, "PBEsol on the mesh": 0.011}, "spin_in_its_sphere_in_HSE06": {"s": 0.002, "p": 0.001}, "isotropic_a_MHz": {"PBEsol": -20.8, "PBEsol on the mesh": -15.0}, "axial_b_MHz": {"HSE06": -0.69, "DD-PBE0": -0.71, "r²SCAN": -0.78, "PBEsol": -0.7, "PBEsol on the mesh": -0.71}, "principal_values_in_HSE06_MHz": [-19.0, -17.0, -16.9], "axis_of_b_in_HSE06": "0.65 -0.65 -0.39"}], "agreement_between_methods": {"about": "Each is against HSE06. The overlap is 1 − Σ|s − s′|/Σ(|s| + |s′|) over all atoms, and is 1 where their spins are the same. The counts and the mean are over the shells above that have a principal value of 5 MHz or more in HSE06, and the mean is of the changes' sizes, in the principal value whose axis lies nearest to that of HSE06's largest.", "DD-PBE0": {"overlap_of_the_atoms'_spins": 0.96, "shells_with_the_same_sign_of_a": "8 of 8", "same_strongest_shell": true, "mean_change_in_the_largest_principal_value_percent": 11}, "r²SCAN": {"overlap_of_the_atoms'_spins": 0.97, "shells_with_the_same_sign_of_a": "8 of 8", "same_strongest_shell": true, "mean_change_in_the_largest_principal_value_percent": 6}, "PBEsol": {"overlap_of_the_atoms'_spins": 0.89, "shells_with_the_same_sign_of_a": "8 of 8", "same_strongest_shell": false, "mean_change_in_the_largest_principal_value_percent": 24}}, "host_crystal": {"space_group": "Fd-3m", "primitive_cell_Å": ["0.0000 2.7221 -2.7221", "-2.7221 -2.7221 0.0000", "0.0000 2.7221 2.7221"], "supercell_matrix": [[-3, -6, -3], [-3, 0, 3], [-3, 0, -3]], "nearest_image_Å": 16.3}, "run_times": ["a rough start in PBEsol or PBEsol+U, an HSE06 relaxation, and the couplings in HSE06 and then in the three other methods, and in PBEsol on a mesh, in VASP (218 atoms): 6,906 s on 32 vCPUs (AMD EPYC)."]}